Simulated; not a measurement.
{"formula": "CoGa2O4", "space_group": "P4_122", "property": "a calculation that gave no result", "of": {"calculation": "the phonons' Boltzmann equation", "settings": {"functional": "r2SCAN+U", "temperature": 300, "grain": 100}}, "method": {"name": "the phonons' Boltzmann equation, for the crystal as relaxed in r²SCAN+U (U = 2.3 eV on Co)", "program": "dft"}, "notes": ["The remaining notes are on the crystal's structure and ground state.", "In our tests on oxides, the gap in r²SCAN with a U missed measured ones by 0.5 eV on average, and was about as often too wide as too narrow.", "r²SCAN+U can choose the wrong magnetic order, or give one to a crystal that really has none."], "caution": "Some of these results are doubtful; see the notes after them.", "structure": {"cell": {"a": 5.898, "c": 8.257}, "sites": [["Co", "4a", 0, 0.2418, 0], ["Ga", "4b", 0.5, 0.2431, 0], ["Ga", "4c", 0.2567, 0.2567, 0.375], ["O", "8d", 0.0084, 0.2631, 0.748], ["O", "8d", 0.2619, 0.4858, 0.9895]], "relaxed_in": "r²SCAN+U (U = 2.3 eV on Co)", "starting_structure": "a calculated one from the Open Quantum Materials Database"}, "ground_state": {"method": "r²SCAN+U", "program": "dft", "energy_above_hull_meV_per_atom": 14, "magnetic_order": "antiferromagnetic"}, "notes_on_the_results": {"notes": ["Those differ slightly, which adds to the error of any difference between the runs, and can by itself fail a check.", "It was stopped before it finished.", "The remaining notes are on the crystal's structure and ground state.", "The crystal lies 14 meV per atom above another structure of this formula, one from the Materials Project in space group Fd-3m."]}, "run_times": {"this_calculation": ["PBEsol+U single point, 3 runs (56 atoms, spin-polarised): from 27 s (3×3×3 k-mesh) to 76 s (96 k-points) on 16 vCPUs (Intel Xeon), summing to 2.2 min.", "Drawing of randomly displaced supercells: 4 s on 4 vCPUs (AMD EPYC).", "PBEsol+U search for the lowest filling of the orbitals (56 atoms, 4 k-points, spin-polarised, light settings): 7.0 min on 16 vCPUs (Intel Xeon).", "r²SCAN+U single point, with its SCF unconverged, 7 runs (spin-polarised): from 14 min (224 atoms, 1 k-point) to 80 min (280 atoms, 1 k-point) on 16 vCPUs, summing to 4.6 h.", "r²SCAN+U single point, with its SCF unconverged (280 atoms, 4 k-points, spin-polarised): 3.3 h on 32 vCPUs (Intel Xeon).", "r²SCAN+U single point, 19 runs (spin-polarised): from 2.6 min (224 atoms, 1 k-point) to 32 min (280 atoms, 4 k-points) on 16 vCPUs, summing to 3.0 h.", "PBEsol+U relaxation (56 atoms, 3×3×3 k-mesh, spin-polarised, 5 steps): 58 s on 16 vCPUs (Intel Xeon).", "PBEsol+U single point with band energies, 2 runs (56 atoms, 96 k-points, spin-polarised): 2.0 min (bands at 16 k-points) and 3.3 min (bands at 42 k-points) on 16 vCPUs (Intel Xeon).", "PBEsol+U DFPT permittivity and Born charges with their ground state (56 atoms, 36 k-points, 144-point k-mesh for the field's response in a reduced basis, spin-polarised): 24 min on 32 vCPUs (Intel Xeon).", "r²SCAN+U single point, 6 runs (spin-polarised): from 22 min (224 atoms, 1 k-point) to 65 min (168 atoms, 2 k-points) on 32 vCPUs, summing to 4.9 h.", "r²SCAN+U single point, out of memory (280 atoms, 4 k-points, spin-polarised): 36 s on 32 vCPUs (Intel Xeon).", "r²SCAN+U single point, unfinished (280 atoms, 4 k-points, spin-polarised): 15 h on 32 vCPUs (Intel Xeon).", "r²SCAN+U single point, unfinished, 3 runs (280 atoms, 2 k-points, spin-polarised): 5.0 h each on 16 vCPUs (AMD EPYC), summing to 15 h.", "Together these used 1123 vCPU-hours."]}}